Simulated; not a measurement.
{"material": "amorphous SiO₂/largely crystalline HfO₂ with an oxide layer of 75% Mg and 25% Zr", "family": "dipole layers between amorphous silica and largely crystalline hafnia", "design": {"dopant": "Zr", "codopant": "Mg", "share": 75}, "added_cations_1e14_per_cm2": {"Mg": 5.44, "Zr": 1.81}, "method": "Learned potentials made this structure. NEP89 quenched the two films, and PET-MAD relaxed them, and then, with every mass set to 25 u, melted the middle of the stack at 5000 K, held it at 3200 K for 4.5 ps, cooled it to 1400 K in 9 ps and then to 100 K, and relaxed it. r²SCAN at 500 eV (PAW, Γ point, dipole correction) then relaxed it for up to 12 steps, towards 0.12 eV/Å. Atoms tagged 0 stayed where the potentials put them, and those tagged 2 moved as one body. The undoped stacks' and crystalline oxides' values were calculated beforehand in the DFT code, with the same PAW files. A threshold shift is the vacuum step of a blank, which is the same stack with a layer of HfO₂, less this stack's.", "check_against_measurements": "This method missed its check: for six elements, differences between mean shifts were 0.32 V off, where 0.25 was allowed and predicting no change gives 0.44. That supports a large change's direction, and not its size. The other quantities are unchecked. No measured shift was compared for Zr.", "limits": "There is no silicon channel, gate metal or fixed charge, and the layer was put at the interface by hand. The potentials have no explicit long-range electrostatics. PET-MAD's energies favour large dipoles more than r²SCAN's do, so it probably exaggerates differences between layers. The slab's free faces can set its gap. The melt's height is fixed by an assumed volume for each oxide, which the added thickness mostly repeats.", "note": "This is one small glass. Its step scatters from glass to glass by 0.6 to 1.2 V, depending on the layer, so only the mean of many is a prediction. A state's shares are as the DFT code divides it among the atoms, and another division would give other shares.", "zero_of_the_shifts": "The blank only adds HfO₂ to HfO₂, which should shift nothing, yet its vacuum step lies 0.26 ± 0.05 V from that of the stack with no layer, for an unknown cause. So the zero of these shifts is unsure by about that much, and those from the blank were mostly more negative than the measured ones. This layer's mean shift is negative from the blank and positive from the stack with no layer, so the calculation doesn't show which way it moves a threshold.", "threshold_shift_of_all_cells_V": {"mean": -0.155, "standard_error": 0.074, "cells": 128, "mean_from_the_stack_with_no_layer": 0.11}, "r2SCAN": {"vacuum_step_hafnia_less_silica_eV": -2.007, "slab_gap_eV": 3.715, "highest_filled_state_shares": {"Si": 0.04, "O": 0.95, "Hf": 0.0, "Zr": 0.0, "Mg": 0.01}, "lowest_empty_state_shares": {"Si": 0.0, "O": 0.5, "Hf": 0.47, "Zr": 0.02, "Mg": 0.01}, "threshold_shift_V": 0.166, "largest_force_left_eV_per_angstrom": 0.084, "dopants": {"Mg": {"effective_coordination_number": 4.31, "oxygen_bond_angstrom": 2.06, "share_of_its_oxygens_on_Si": 0.36, "share_of_its_oxygens_on_Hf": 0.77}, "Zr": {"effective_coordination_number": 4.02, "oxygen_bond_angstrom": 2.02, "share_of_its_oxygens_on_Si": 0.33, "share_of_its_oxygens_on_Hf": 0.78}}, "Si_O_Si_bridges": 41, "oxygens_on_one_Si": 14, "O_O_bonds": 0}, "structure_from_the_learned_potentials": {"cell_angstrom": [10.5, 10.5, 29.0], "elements": "Si O O O O Si Si O O O Si O Si O O Si Si O Si Si O O O O O O O Si O O Si O O O O O O O Si O Si Si O O Si O Si O O O O Si O O O O Si O O O Si O O Si O O Si O O Si Si Si O O O O Hf O O Hf Hf O O O O O Hf O O O O O Hf O O O Hf O O O O O O Hf O O Hf Hf Hf O O O O O Hf O O Hf Hf Hf O O Hf O O Hf O O O O Hf Hf O O Hf O Hf O Hf Hf O Hf Hf O Zr Mg O O O O Mg O O Mg O O Mg O Zr Mg O Mg", "tags": "111110100100100011010101010011010011110010011010100100100001111001011011112111211211121112121122212211112122121221111112222221212122112222122222111111111111111111", "positions_angstrom": [[8.141, 1.225, 15.115], [6.795, 9.172, 12.393], [4.386, 8.145, 12.486], [8.974, 8.136, 13.291], [10.088, 4.918, 15.768], [1.683, 9.349, 6.174], [9.193, 6.832, 9.875], [3.358, 4.165, 8.77], [4.925, 0.256, 5.932], [8.394, 8.0, 10.659], [9.61, 0.079, 6.359], [5.833, 0.377, 8.399], [3.636, 1.336, 11.631], [0.012, 7.313, 9.051], [5.95, 8.423, 5.603], [5.747, 9.278, 8.669], [8.183, 3.235, 9.925], [1.702, 5.876, 13.441], [7.364, 8.308, 6.447], [7.83, 3.114, 12.836], [2.105, 6.207, 8.018], [9.683, 5.895, 11.129], [8.967, 1.576, 6.181], [8.768, 4.216, 13.608], [4.511, 8.769, 7.723], [5.494, 8.818, 10.171], [7.072, 8.589, 8.03], [4.584, 9.181, 6.129], [4.838, 0.264, 11.769], [2.307, 0.549, 12.13], [1.116, 0.447, 8.48], [6.363, 3.897, 12.837], [8.209, 4.13, 6.871], [3.106, 8.949, 5.451], [0.512, 9.017, 14.498], [4.308, 5.19, 12.64], [9.73, 3.82, 9.71], [8.287, 2.532, 11.418], [8.014, 2.541, 7.103], [8.266, 6.064, 8.771], [7.779, 7.902, 12.168], [0.682, 6.831, 7.646], [0.907, 7.991, 6.568], [10.342, 10.207, 12.221], [5.309, 9.229, 11.735], [1.533, 2.036, 8.464], [9.83, 9.507, 13.557], [8.243, 2.182, 8.675], [1.521, 5.148, 10.41], [2.145, 10.183, 7.486], [6.48, 2.259, 6.695], [1.306, 9.929, 11.491], [10.131, 0.107, 7.916], [10.202, 5.732, 6.99], [7.56, 1.827, 13.761], [7.892, 6.78, 6.278], [8.597, 5.654, 7.221], [3.987, 2.076, 7.505], [8.492, 9.428, 6.039], [1.764, 8.399, 11.682], [0.079, 4.55, 10.854], [3.717, 6.314, 10.272], [6.918, 4.189, 10.032], [5.31, 1.259, 7.136], [0.48, 10.253, 5.48], [3.512, 1.892, 10.118], [3.064, 2.584, 8.703], [1.169, 10.32, 9.945], [4.734, 3.614, 14.918], [2.675, 5.5, 9.338], [4.726, 3.781, 13.357], [8.877, 3.918, 16.177], [0.477, 7.518, 16.57], [3.686, 4.316, 19.947], [1.95, 9.256, 21.735], [2.985, 0.507, 16.229], [7.038, 0.181, 18.156], [5.383, 9.253, 17.696], [8.948, 9.256, 21.733], [1.478, 1.88, 16.671], [1.879, 8.421, 19.735], [3.7, 8.93, 23.548], [0.476, 0.209, 16.656], [9.179, 2.354, 15.783], [0.475, 9.947, 19.921], [1.945, 1.284, 21.533], [0.12, 5.925, 17.821], [0.527, 7.132, 19.237], [3.758, 9.906, 19.958], [5.449, 4.005, 21.733], [7.301, 4.159, 19.814], [8.95, 4.008, 21.737], [5.407, 8.202, 19.807], [3.683, 7.272, 19.378], [3.698, 1.237, 23.488], [0.198, 6.49, 23.498], [3.7, 10.369, 22.017], [0.113, 4.496, 19.916], [7.199, 6.488, 23.493], [1.95, 4.008, 21.732], [8.56, 9.514, 17.384], [6.876, 9.79, 19.9], [8.424, 1.42, 18.8], [3.781, 0.279, 18.138], [0.201, 3.678, 23.547], [7.346, 4.425, 15.928], [5.448, 7.784, 23.123], [0.198, 10.371, 22.018], [6.977, 5.372, 18.017], [7.197, 3.678, 23.549], [2.807, 2.038, 18.327], [0.198, 8.932, 23.546], [8.946, 1.284, 21.537], [5.444, 4.074, 17.953], [5.321, 7.984, 16.09], [6.66, 6.873, 19.214], [8.933, 4.149, 17.836], [9.062, 3.104, 19.643], [1.835, 9.146, 16.007], [8.948, 7.784, 23.124], [8.95, 6.536, 21.539], [3.7, 6.488, 23.495], [5.448, 2.533, 23.123], [5.446, 1.283, 21.537], [0.198, 1.238, 23.49], [1.882, 3.5, 19.48], [7.197, 8.93, 23.548], [1.448, 2.964, 15.043], [5.446, 6.531, 21.54], [0.405, 3.633, 12.12], [8.949, 2.533, 23.123], [1.948, 7.785, 23.127], [1.904, 4.808, 17.938], [8.662, 6.623, 17.369], [0.199, 5.123, 22.024], [5.45, 9.255, 21.731], [3.7, 5.122, 22.022], [7.199, 1.237, 23.494], [2.947, 6.811, 12.132], [7.199, 5.12, 22.022], [1.947, 6.536, 21.542], [1.949, 2.533, 23.119], [7.2, 10.371, 22.02], [3.698, 3.679, 23.547], [0.589, 4.367, 13.946], [5.383, 3.124, 19.696], [3.977, 2.565, 12.605], [7.135, 7.511, 15.275], [0.34, 2.317, 18.533], [2.367, 9.168, 17.945], [7.264, 5.58, 14.15], [5.223, 6.359, 17.032], [7.027, 6.505, 12.412], [3.873, 5.508, 18.293], [5.436, 1.433, 18.387], [6.919, 1.113, 16.168], [5.708, 2.91, 16.389], [3.53, 8.275, 15.388], [8.989, 8.121, 16.111], [10.08, 0.258, 18.432], [8.856, 10.324, 14.646], [5.886, 5.297, 11.229]]}, "structure_after_r2SCAN": {"cell_angstrom": [10.5, 10.5, 29.0], "elements": "Si O O O O Si Si O O O Si O Si O O Si Si O Si Si O O O O O O O Si O O Si O O O O O O O Si O Si Si O O Si O Si O O O O Si O O O O Si O O O Si O O Si O O Si O O Si Si Si O O O O Hf O O Hf Hf O O O O O Hf O O O O O Hf O O O Hf O O O O O O Hf O O Hf Hf Hf O O O O O Hf O O Hf Hf Hf O O Hf O O Hf O O O O Hf Hf O O Hf O Hf O Hf Hf O Hf Hf O Zr Mg O O O O Mg O O Mg O O Mg O Zr Mg O Mg", "tags": "111110100100100011010101010011010011110010011010100100100001111001011011112111211211121112121122212211112122121221111112222221212122112222122222111111111111111111", "positions_angstrom": [[8.157, 1.138, 15.101], [6.826, 9.167, 12.4], [4.401, 8.2, 12.493], [9.012, 8.098, 13.252], [10.156, 4.791, 15.72], [1.683, 9.349, 6.174], [9.2, 6.821, 9.872], [3.358, 4.165, 8.77], [4.925, 0.256, 5.932], [8.406, 7.999, 10.645], [9.61, 0.079, 6.359], [5.833, 0.377, 8.399], [3.675, 1.354, 11.625], [0.012, 7.313, 9.051], [5.95, 8.423, 5.603], [5.747, 9.278, 8.669], [8.172, 3.213, 9.928], [1.742, 5.801, 13.43], [7.364, 8.308, 6.447], [7.837, 3.05, 12.826], [2.105, 6.207, 8.018], [9.693, 5.883, 11.128], [8.967, 1.576, 6.181], [8.814, 4.128, 13.581], [4.511, 8.769, 7.723], [5.499, 8.843, 10.181], [7.072, 8.589, 8.03], [4.584, 9.181, 6.129], [4.914, 0.323, 11.792], [2.371, 0.527, 12.126], [1.116, 0.447, 8.48], [6.39, 3.872, 12.846], [8.209, 4.13, 6.871], [3.106, 8.949, 5.451], [0.516, 8.902, 14.509], [4.379, 5.239, 12.671], [9.707, 3.805, 9.719], [8.258, 2.466, 11.402], [8.014, 2.541, 7.103], [8.266, 6.064, 8.771], [7.798, 7.892, 12.151], [0.682, 6.831, 7.646], [0.907, 7.991, 6.568], [10.405, 10.219, 12.265], [5.341, 9.271, 11.742], [1.533, 2.036, 8.464], [9.87, 9.457, 13.554], [8.243, 2.182, 8.675], [1.501, 5.118, 10.367], [2.145, 10.183, 7.486], [6.48, 2.259, 6.695], [1.343, 9.932, 11.491], [10.131, 0.107, 7.916], [10.202, 5.732, 6.99], [7.552, 1.776, 13.771], [7.892, 6.78, 6.278], [8.597, 5.654, 7.221], [3.987, 2.076, 7.505], [8.492, 9.428, 6.039], [1.768, 8.391, 11.705], [0.077, 4.531, 10.843], [3.687, 6.324, 10.302], [6.915, 4.173, 10.041], [5.31, 1.259, 7.136], [0.48, 10.253, 5.48], [3.531, 1.883, 10.108], [3.064, 2.584, 8.703], [1.183, 10.315, 9.947], [4.747, 3.611, 14.907], [2.675, 5.5, 9.338], [4.75, 3.799, 13.346], [8.941, 3.803, 16.134], [0.546, 7.375, 16.532], [3.768, 4.113, 19.908], [2.029, 8.925, 21.721], [3.047, 0.334, 16.202], [7.086, 0.019, 18.151], [5.438, 9.098, 17.64], [9.027, 8.925, 21.72], [1.535, 1.701, 16.636], [1.966, 8.211, 19.691], [3.779, 8.599, 23.534], [0.533, 0.037, 16.652], [9.225, 2.236, 15.755], [0.546, 9.705, 19.893], [2.025, 0.953, 21.52], [0.201, 5.783, 17.736], [0.628, 6.911, 19.2], [3.828, 9.669, 19.932], [5.528, 3.674, 21.72], [7.384, 3.994, 19.789], [9.029, 3.677, 21.723], [5.474, 8.0, 19.763], [3.76, 7.056, 19.346], [3.778, 0.906, 23.474], [0.277, 6.158, 23.484], [3.78, 10.038, 22.003], [0.198, 4.277, 19.917], [7.278, 6.157, 23.479], [2.029, 3.677, 21.718], [8.591, 9.36, 17.337], [6.946, 9.574, 19.87], [8.483, 1.238, 18.793], [3.839, 0.096, 18.118], [0.281, 3.347, 23.533], [7.415, 4.318, 15.892], [5.528, 7.453, 23.11], [0.277, 10.04, 22.004], [7.078, 5.231, 18.003], [7.277, 3.348, 23.535], [2.849, 1.839, 18.312], [0.277, 8.601, 23.533], [9.026, 0.954, 21.523], [5.539, 3.924, 17.91], [5.376, 7.829, 16.04], [6.773, 6.709, 19.212], [9.007, 4.002, 17.798], [9.145, 2.927, 19.591], [1.901, 8.985, 15.975], [9.027, 7.454, 23.11], [9.029, 6.205, 21.526], [3.78, 6.157, 23.482], [5.528, 2.202, 23.109], [5.526, 0.952, 21.523], [0.278, 0.907, 23.476], [1.959, 3.333, 19.424], [7.276, 8.598, 23.534], [1.489, 2.814, 15.022], [5.526, 6.2, 21.526], [0.436, 3.578, 12.078], [9.028, 2.202, 23.109], [2.027, 7.454, 23.114], [1.975, 4.628, 17.884], [8.741, 6.481, 17.32], [0.278, 4.792, 22.011], [5.529, 8.924, 21.718], [3.779, 4.791, 22.008], [7.279, 0.906, 23.48], [2.982, 6.834, 12.16], [7.279, 4.789, 22.008], [2.027, 6.205, 21.529], [2.028, 2.202, 23.106], [7.279, 10.04, 22.006], [3.778, 3.348, 23.534], [0.672, 4.248, 13.913], [5.47, 2.959, 19.632], [3.956, 2.625, 12.572], [7.202, 7.383, 15.235], [0.39, 2.148, 18.494], [2.442, 8.971, 17.906], [7.337, 5.514, 14.111], [5.322, 6.237, 17.027], [7.062, 6.488, 12.397], [3.952, 5.32, 18.237], [5.482, 1.247, 18.435], [6.951, 1.012, 16.17], [5.785, 2.839, 16.296], [3.572, 8.072, 15.346], [9.054, 7.996, 16.054], [10.138, 0.067, 18.423], [8.883, 10.254, 14.633], [5.921, 5.306, 11.222]]}, "run_times": ["melt and quench of 2 cells with the learned potential PET-MAD, 64 runs (162 atoms): 2,016 to 4,498 s each on 4 vCPUs (AMD EPYC, Intel Xeon).", "r²SCAN relaxation, 128 runs (162 atoms): 100 to 1,011 s each on 16 vCPUs (AMD EPYC, Intel Xeon).", "HSE06 single point, 4 runs (162 atoms): 415 to 846 s each on 16 vCPUs (AMD EPYC, Intel Xeon)."]}